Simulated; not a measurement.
{"series": "Exchange of iPr in Ga(iPr)3 with a co-reactant, in the gas", "what_changes": "the co-reactant", "about": "These values are gathered from the members' own records, and the series may have further members that aren't given here. A pair of members is compared in the methods that have both. The methods disagree on it if two put it in opposite orders, each by more than any stated margin, and it's otherwise too close to tell if one is within that margin. Signs are counted likewise. A percentage is null where the mean size is within the margin. Agreement between methods doesn't show that they're right.", "quantities": [{"quantity": "the reaction's enthalpy at 298 K, in kJ/mol", "methods_and_checks": ["Single points, in Gaussian bases, on PBE0-D3(BJ) structures, with shared vibrational and spin–orbit terms. CCSD(T) is in a triple-zeta basis, with MP2's correction to quadruple zeta. A member may never have been made. The check that follows covers only the members that are marked as within it. On 30 measured exchange enthalpies (nearly all the mean, per ligand, of replacing all of a centre's halides, methyls or hydrides with HF or water), ωB97M-V is off by a mean of 5 kJ/mol (11%), and passes the marks that were set beforehand."], "members": [{"member": "HF, which leaves F on the centre and gives H–iPr", "note": "It's within the check.", "ωB97M-V": -133.8, "PBE0-D3(BJ)": -130.3, "r²SCAN-D4": -143.4, "ωB97M(2)": -135.3, "CCSD(T)": -127.5}, {"member": "NH3, which leaves NH2 on the centre and gives H–iPr", "ωB97M-V": -74.4, "PBE0-D3(BJ)": -72.4, "r²SCAN-D4": -78.9, "ωB97M(2)": -77.2, "CCSD(T)": -75.8}, {"member": "H2O, which leaves OH on the centre and gives H–iPr", "ωB97M-V": -94.6, "PBE0-D3(BJ)": -91.9, "r²SCAN-D4": -102.8, "ωB97M(2)": -98.5, "CCSD(T)": -94.3}], "agreement": {"margin": 4.0, "all methods": {"on_each_member's_sign": {"agree": 3, "disagree": 0}, "on_each_pair's_order": {"agree": 3, "disagree": 0}}, "PBE0-D3(BJ) against ωB97M-V": {"on_each_member's_sign": {"agree": 3, "disagree": 0}, "on_each_pair's_order": {"agree": 3, "disagree": 0}, "mean_difference": 2.73, "mean_absolute_difference_as_percent_of_the_mean_size": 2.7, "mean_absolute_difference_in_changes_between_members_as_percent_of_their_mean_size": 2.5}, "r²SCAN-D4 against ωB97M-V": {"on_each_member's_sign": {"agree": 3, "disagree": 0}, "on_each_pair's_order": {"agree": 3, "disagree": 0}, "mean_difference": -7.43, "mean_absolute_difference_as_percent_of_the_mean_size": 7.4, "mean_absolute_difference_in_changes_between_members_as_percent_of_their_mean_size": 8.6}, "ωB97M(2) against ωB97M-V": {"on_each_member's_sign": {"agree": 3, "disagree": 0}, "on_each_pair's_order": {"agree": 3, "disagree": 0}, "mean_difference": -2.73, "mean_absolute_difference_as_percent_of_the_mean_size": 2.7, "mean_absolute_difference_in_changes_between_members_as_percent_of_their_mean_size": 4.0}, "CCSD(T) against ωB97M-V": {"on_each_member's_sign": {"agree": 3, "disagree": 0}, "on_each_pair's_order": {"agree": 3, "disagree": 0}, "mean_difference": 1.73, "mean_absolute_difference_as_percent_of_the_mean_size": 2.6, "mean_absolute_difference_in_changes_between_members_as_percent_of_their_mean_size": 13.0}}}, {"quantity": "the saddle point's enthalpy over the separate reactants at 298 K, in kJ/mol", "methods_and_checks": ["Single points, in Gaussian bases, on PBE0-D3(BJ) structures, with shared vibrational and spin–orbit terms. CCSD(T) is in a triple-zeta basis, with MP2's correction to quadruple zeta. A member may never have been made. The check that follows covers only the members that are marked as within it. A check on 9 measured activation energies (of β-hydride elimination from alkyls of B, Al and Ga, and of the decay of SiH4, Si2H6 and GeH4) missed its marks, as only 5 gave a saddle in PBE0. With ωB97M-V added for such saddles, 9 of the same cases give one, and ωB97M-V is off by a mean of 10 kJ/mol (6.3%), and most on Si2H6, whose saddle lies under its products. Its changes between like molecules are 83% off, and too few are clear for a verdict. Any complex of the two reactants isn't calculated here. Where a Lewis acid meets a base such as NH3 or H2O, the barrier from their complex can be higher by 100 kJ/mol or more."], "members": [{"member": "HF, which leaves F on the centre and gives H–iPr", "ωB97M-V": 8.9, "PBE0-D3(BJ)": 3.8, "r²SCAN-D4": -10.0, "ωB97M(2)": 12.5, "CCSD(T)": 17.3}, {"member": "NH3, which leaves NH2 on the centre and gives H–iPr", "ωB97M-V": 61.1, "PBE0-D3(BJ)": 48.7, "r²SCAN-D4": 41.9, "ωB97M(2)": 61.8, "CCSD(T)": 61.2}, {"member": "H2O, which leaves OH on the centre and gives H–iPr", "ωB97M-V": 38.7, "PBE0-D3(BJ)": 30.2, "r²SCAN-D4": 18.6, "ωB97M(2)": 39.8, "CCSD(T)": 41.5}], "agreement": {"margin": 4.0, "all methods": {"on_each_member's_sign": {"agree": 2, "disagree": 1}, "on_each_pair's_order": {"agree": 3, "disagree": 0}}, "PBE0-D3(BJ) against ωB97M-V": {"on_each_member's_sign": {"agree": 2, "disagree": 0, "too_close_to_tell": 1}, "on_each_pair's_order": {"agree": 3, "disagree": 0}, "mean_difference": -8.67, "mean_absolute_difference_as_percent_of_the_mean_size": 23.9, "mean_absolute_difference_in_changes_between_members_as_percent_of_their_mean_size": 14.0}, "r²SCAN-D4 against ωB97M-V": {"on_each_member's_sign": {"agree": 2, "disagree": 1}, "on_each_pair's_order": {"agree": 3, "disagree": 0}, "mean_difference": -19.4, "mean_absolute_difference_as_percent_of_the_mean_size": 53.5, "mean_absolute_difference_in_changes_between_members_as_percent_of_their_mean_size": 2.3}, "ωB97M(2) against ωB97M-V": {"on_each_member's_sign": {"agree": 3, "disagree": 0}, "on_each_pair's_order": {"agree": 3, "disagree": 0}, "mean_difference": 1.8, "mean_absolute_difference_as_percent_of_the_mean_size": 5.0, "mean_absolute_difference_in_changes_between_members_as_percent_of_their_mean_size": 5.6}, "CCSD(T) against ωB97M-V": {"on_each_member's_sign": {"agree": 3, "disagree": 0}, "on_each_pair's_order": {"agree": 3, "disagree": 0}, "mean_difference": 3.77, "mean_absolute_difference_as_percent_of_the_mean_size": 10.4, "mean_absolute_difference_in_changes_between_members_as_percent_of_their_mean_size": 15.9}}}]}